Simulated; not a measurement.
{"formula": "C3H11MnNO8P2", "space_group": "P-1", "property": "relaxed structure and formation energy", "method": {"name": "r²SCAN+U+rVV10 (U = 1.7 eV on Mn)", "program": "dft", "known_error": "On molecular and organic crystals with hydrogen in our tests, none with a Hubbard U, it put 14 formation energies 0.1 eV per atom below their measured enthalpies, and made volumes 5% too small, on average. Its competing phases and elements may have used any of our builds. Put on one zero, their energies agreed within 0.13 meV per atom in nine of ten, but about one magnetic run in fifty ended in another state."}, "notes": ["The hull is built from a list of measured and predicted phases of these elements, in the same method. Most of those were relaxed by a learned potential and then loosely by DFT, which in a few left the potential's cell as it was.", "The energies of the metals with a U, and of O₂, F₂ and Cl₂, each have a shift that is fitted to measured formation enthalpies.", "The formation energy leaves out zero-point energy, which matters with so much hydrogen, and in our tests those of compounds rich in N–H bonds lay 0.06 to 0.19 eV per atom below their measured enthalpies.", "An organic compound can lie far above the hull and still keep, since its bonds change only over high barriers.", "The groups are judged by their atoms' distances, and leave out bonds to metals.", "A label such as H1 counts that element's sites, in the structure's order.", "Our list of phases has no other structure of this formula, so none was compared.", "Its gap is called direct or indirect in the zone of the magnetic cell, which is twice as large as the crystal's primitive cell and folds its bands.", "In our tests on oxides of divalent Mn or Ni, the gap in r²SCAN with a U was mostly too narrow, by up to 1.8 eV.", "r²SCAN+U+rVV10 can choose the wrong magnetic order, or give one to a crystal that really has none."], "structure": {"cell": {"a": 5.546, "b": 8.867, "c": 9.581, "alpha": 92.91, "beta": 104, "gamma": 98.36}, "sites": [["N", "2i", 0.1817, 0.1978, 0.225], ["H", "2i", 0.0926, 0.9863, 0.8835], ["H", "2i", 0.0933, 0.0778, 0.662], ["H", "2i", 0.1018, 0.2435, 0.3016], ["H", "2i", 0.1982, 0.0318, 0.4191], ["H", "2i", 0.1498, 0.2578, 0.1356], ["H", "2i", 0.2288, 0.7063, 0.0209], ["H", "2i", 0.2238, 0.9904, 0.1309], ["H", "2i", 0.3727, 0.2133, 0.2711], ["H", "2i", 0.387, 0.5876, 0.8992], ["H", "2i", 0.4195, 0.3446, 0.9565], ["H", "2i", 0.4523, 0.0562, 0.6482], ["Mn", "2i", 0.3847, 0.4023, 0.6194], ["C", "2i", 0.0979, 0.9506, 0.3265], ["C", "2i", 0.0956, 0.0307, 0.1886], ["C", "2i", 0.2186, 0.8065, 0.3426], ["P", "2i", 0.0734, 0.6465, 0.2033], ["P", "2i", 0.2247, 0.7475, 0.5261], ["O", "2i", 0.0462, 0.3081, 0.4697], ["O", "2i", 0.069, 0.7161, 0.0539], ["O", "2i", 0.2016, 0.404, 0.7967], ["O", "2i", 0.2479, 0.5299, 0.2265], ["O", "2i", 0.3506, 0.882, 0.6362], ["O", "2i", 0.391, 0.6215, 0.5428], ["O", "2i", 0.4548, 0.6825, 0.9618], ["O", "2i", 0.4765, 0.8313, 0.3314]], "relaxed_in": "r²SCAN+U+rVV10 (U = 1.7 eV on Mn)", "before_relaxation": {"source": "a measured one from the Crystallography Open Database", "space_group": "P-1", "cell": {"a": 5.57, "b": 8.883, "c": 9.84, "alpha": 92.03, "beta": 104.3, "gamma": 97.45}, "sites": [["N", "2i", 0.1869, 0.1973, 0.2305], ["H", "2i", 0.0758, 0.9739, 0.8748], ["H", "2i", 0.0931, 0.0843, 0.6836], ["H", "2i", 0.1078, 0.2309, 0.2912], ["H", "2i", 0.1532, 0.016, 0.401], ["H", "2i", 0.1606, 0.2512, 0.155], ["H", "2i", 0.196, 0.707, 0.042], ["H", "2i", 0.1986, 0.9926, 0.1375], ["H", "2i", 0.3503, 0.2073, 0.271], ["H", "2i", 0.38, 0.606, 0.905], ["H", "2i", 0.438, 0.338, 0.978], ["H", "2i", 0.476, 0.076, 0.65], ["Mn", "2i", 0.3812, 0.4032, 0.6177], ["C", "2i", 0.0815, 0.9462, 0.3186], ["C", "2i", 0.0907, 0.0351, 0.1878], ["C", "2i", 0.2119, 0.8051, 0.3392], ["P", "2i", 0.0737, 0.6461, 0.207], ["P", "2i", 0.2213, 0.7475, 0.5193], ["O", "2i", 0.0467, 0.3027, 0.4744], ["O", "2i", 0.0568, 0.7151, 0.0589], ["O", "2i", 0.1954, 0.4064, 0.7893], ["O", "2i", 0.2538, 0.5323, 0.2291], ["O", "2i", 0.3494, 0.8816, 0.6222], ["O", "2i", 0.3846, 0.6198, 0.5372], ["O", "2i", 0.4445, 0.6847, 0.958], ["O", "2i", 0.4704, 0.831, 0.3292]]}}, "values": {"formation_energy_eV_per_atom": -1.124, "energy_above_hull_meV_per_atom": 112, "band_gap_eV": 4.39, "gap_is_direct": true, "least_direct_gap_eV": 4.39, "density_g_per_cm3": 2.26, "volume_Å3_per_atom": 8.66, "magnetic_order": "antiferromagnetic", "kind_of_order_is_decided_in_this_method": true, "net_moment_μB_per_formula_unit": 0.0, "covalent_groups_of_non_metals_per_formula_unit": {"C3H9NO7P2": 1, "H2O": 1}, "dimensions_of_bonding": 1, "is_polar": false, "nearest_neighbours_Å": {"H–O": 0.98, "N–H": 1.02, "H–C": 1.09, "C–O": 1.45, "P–O": 1.5, "Mn–O": 2.1}, "neighbours": {"N": "3 H (1 at 1.02, 1 at 1.03 and 1 at 1.04 Å) and 1 C at 1.49 Å", "H1, H2, H4 and H7": "1 C at 1.09 Å", "H3, H5 and H8": "1 N at 1.02 to 1.04 Å, facing 1 O at 1.79 to 1.97 Å (N–H···O 146 to 163°)", "H6 and H11": "1 O at 1.01 to 1.02 Å, facing 1 O at 1.53 to 1.55 Å (O–H···O 173 to 175°)", "H9 and H10": "1 O at 0.98 Å, facing 1 O at 1.86 to 1.88 Å (O–H···O 168 to 176°)", "Mn": "6 O at 2.10 to 2.34 Å [MnO₆ octahedron, uneven bonds, angles 76 to 107°]", "C1": "2 H at 1.09 Å (106° apart) and 2 C at 1.52 and 1.53 Å (C–C–C 117°)", "C2": "2 H at 1.09 Å (109° apart), 1 N at 1.49 Å and 1 C at 1.53 Å (N–C–C 110°)", "C3": "1 O at 1.45 Å, 1 C at 1.52 Å (O–C–C 113°) and 2 P at 1.84 and 1.85 Å", "P1 and P2": "3 O at 1.50 to 1.58 Å and 1 C at 1.84 to 1.85 Å", "O1, O3 and O4": "1 P at 1.50 to 1.53 Å and 1 Mn at 2.10 to 2.19 Å (P–O–Mn 117 to 137°)", "O2": "1 H at 1.02 Å and 1 P at 1.58 Å", "O5": "1 P at 1.52 Å", "O6": "1 P at 1.54 Å and 2 Mn at 2.11 and 2.23 Å", "O7": "2 H at 0.98 Å (106° apart)", "O8": "1 H at 1.01 Å, 1 C at 1.45 Å and 1 Mn at 2.34 Å (C–O–Mn 104°)"}, "shortest_distances_of_other_pairs_Å": {"Mn–Mn": 3.32}, "lowest_mixture_of_other_formulas": [{"formula": "NH4H2PO4", "space_group": "Fdd2", "share_of_atoms": 0.462, "formation_energy_eV_per_atom": -1.314, "structure_is_from": "the Materials Project"}, {"formula": "CH4", "space_group": "I-43m", "share_of_atoms": 0.192, "formation_energy_eV_per_atom": -0.258, "structure_is_from": "the Materials Project"}, {"formula": "Mn2P2O7", "space_group": "C2/m", "share_of_atoms": 0.141, "formation_energy_eV_per_atom": -2.441}, {"formula": "Mn5(HPO4)2(PO4)2·4H2O", "space_group": "C2/c", "share_of_atoms": 0.083, "formation_energy_eV_per_atom": -1.928, "structure_is_from": "the Materials Project"}, {"formula": "C", "share_of_atoms": 0.077}, {"formula": "Mn(H2PO4)2·2H2O", "space_group": "P2_1/c", "share_of_atoms": 0.045, "formation_energy_eV_per_atom": -1.679, "structure_is_from": "the Materials Project"}], "energy_above_that_mixture_meV_per_atom": 112}, "measured": ["Measured at an unlisted temperature: a = 5.570 Å, b = 8.883 Å, c = 9.840 Å, α = 92.03°, β = 104.30° and γ = 97.45° (Gong et al., Inorganic Chemistry, 2006; COD 4332048). The relaxed volume is 3.5% smaller. In the measured cell, the relaxed fractional coordinates put every atom but H within 0.14 Å of its measured place, and every H within 0.31 Å. A measured place of H is often rough, above all where it was found with X-rays, which hardly see H and put it too near the atom that it is bonded to.", "Measured: volume 8.97 Å³/atom (293 K, diffraction)."], "notes_on_the_results": {"notes": ["DFT reaches this structure both by itself and after a learned potential has taken the relaxation's first steps. No distortion of lower symmetry was looked for, except any that an order of spins or orbitals brings, so the crystal may be unstable against one.", "Through its 6 O, Mn shares an edge with 1 Mn, and corners with 5 P. Through its 3 O, P1 shares corners with 2 Mn. Through its 3 O, P2 shares corners with 3 Mn. That count leaves out N and C.", "The strongest bonds, judged by their lengths, form chains and separate H₂O groups, and the shortest contact between those is H–O at 1.53 Å. Between atoms other than H it is O–O at 2.55 Å.", "The formation energy is relative to N₂ molecules, H₂ molecules, Mn's fitted energy, graphite, black P (measured enthalpies usually start from red P or else from white P, which lies higher) and O₂'s fitted energy.", "The relaxed crystal is itself among the listed phases, and the Materials Project or the COD lists a sample in its space group.", "Occupations of the d shells' natural orbitals, out of 1 for each spin, with U = 1.7 eV on Mn: Mn, majority 1.00 × 3, 0.99 × 2 and minority 0.08, 0.07, 0.03, 0.02 × 2."]}, "run_times": {"relaxation_and_ground_state": ["The learned potential PET-OMat, first guess at the structure, which DFT may not use (52 atoms): 32 s on 4 vCPUs (AMD EPYC).", "r²SCAN+U+rVV10 single point, 22 runs (spin-polarised): from 8 s (52 atoms, 18 k-points, light settings) to 18 s (104 atoms, 8 k-points, light settings) on 16 vCPUs, summing to 5.1 min.", "r²SCAN+U+rVV10 relaxation, 5 runs (spin-polarised): from 40 s (52 atoms, 108 k-points, 2 steps) to 61 s (104 atoms, 54 k-points, 2 steps) on 16 vCPUs (AMD EPYC), summing to 4.2 min.", "r²SCAN+U+rVV10 single point with band energies, 2 runs (104 atoms, 54 k-points, spin-polarised): 81 s (bands at 30 k-points) and 2.9 min (bands at 95 k-points) on 16 vCPUs (AMD EPYC).", "Together these used 3.6 vCPU-hours."]}}